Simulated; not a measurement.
{"formula": "NiVO(PO4)2", "space_group": "Pnma", "property": "relaxed structure and formation energy", "method": {"name": "r²SCAN+U (U = 2.4 eV on Ni and 1 eV on V)", "program": "dft", "known_error": "On oxides and halides with a U in our tests, it missed measured formation enthalpies by 0.03 eV per atom and volumes by 1% on average. Its competing phases and elements may have used any of our builds. Put on one zero, their energies agreed within 0.13 meV per atom in nine of ten, but about one magnetic run in fifty ended in another state."}, "notes": ["A learned potential took the relaxation's first steps, and DFT finished it. No distortion of lower symmetry was looked for, except any that an order of spins or orbitals brings, so the crystal may be unstable against one.", "The hull is built from a list of measured and predicted phases of these elements, in the same method. Most of those were relaxed by a learned potential and then loosely by DFT, which in a few left the potential's cell as it was.", "The energies of the metals with a U, and of O₂, F₂ and Cl₂, each have a shift that is fitted to measured formation enthalpies.", "A label such as P1 counts that element's sites, in the structure's order.", "The formation energy is relative to Ni's fitted energy, V's fitted energy, black P (measured enthalpies usually start from red P or else from white P, which lies higher) and O₂'s fitted energy.", "In our tests on oxides, the gap in r²SCAN with a U missed measured ones by 0.5 eV on average, and was about as often too wide as too narrow.", "r²SCAN+U can choose the wrong magnetic order, or give one to a crystal that really has none."], "caution": "Some of these results are doubtful; see the notes after them.", "structure": {"cell": {"a": 13.821, "b": 6.193, "c": 7.717}, "sites": [["Ni", "4a", 0, 0, 0], ["V", "4c", 0.1163, 0.25, 0.3419], ["P", "4c", 0.3104, 0.25, 0.4019], ["P", "4c", 0.4397, 0.25, 0.851], ["O", "4c", 0.0196, 0.25, 0.5129], ["O", "4c", 0.0519, 0.25, 0.1628], ["O", "4c", 0.2387, 0.25, 0.5563], ["O", "4c", 0.2381, 0.25, 0.2442], ["O", "4c", 0.4805, 0.25, 0.667], ["O", "8d", 0.1243, 0.5493, 0.375], ["O", "8d", 0.1301, 0.5451, 0.9001]], "relaxed_in": "r²SCAN+U (U = 2.4 eV on Ni and 1 eV on V)", "before_relaxation": {"source": "a calculated one from the Materials Project", "space_group": "Pnma", "cell": {"a": 13.928, "b": 6.276, "c": 7.817}, "sites": [["Ni", "4a", 0, 0, 0], ["V", "4c", 0.1194, 0.25, 0.3446], ["P", "4c", 0.3104, 0.25, 0.3902], ["P", "4c", 0.4402, 0.25, 0.8491], ["O", "4c", 0.0187, 0.25, 0.5128], ["O", "4c", 0.056, 0.25, 0.1594], ["O", "4c", 0.2318, 0.25, 0.5331], ["O", "4c", 0.2414, 0.25, 0.229], ["O", "4c", 0.4806, 0.25, 0.6658], ["O", "8d", 0.1243, 0.5511, 0.3718], ["O", "8d", 0.1283, 0.5476, 0.8933]]}}, "values": {"formation_energy_eV_per_atom": -2.059, "energy_above_hull_meV_per_atom": 120, "band_gap_eV": 0.32, "gap_is_direct": true, "least_direct_gap_eV": 0.32, "density_g_per_cm3": 3.17, "volume_Å3_per_atom": 12.7, "magnetic_order": "antiferromagnetic", "kind_of_order_is_decided_in_this_method": false, "net_moment_μB_per_formula_unit": 0.0, "dimensions_of_bonding": 3, "is_polar": false, "nearest_neighbours_Å": {"P–O": 1.51, "V–O": 1.64, "Ni–O": 1.98}, "neighbours": {"Ni": "6 O (2 at 1.98, 2 at 2.03 and 2 at 2.12 Å) [NiO₆ octahedron, angles 82 to 98°]", "V": "6 O (1 at 1.64, 4 at 1.84 to 1.88 and 1 at 2.37 Å) [VO₆ octahedron, uneven bonds, angles 68 to 102°]", "P1 and P2": "4 O at 1.51 to 1.58 Å", "O1, O4 and O6": "1 P at 1.52 to 1.58 Å and 1 V at 1.84 to 1.88 Å (P–O–V 105 to 179°)", "O2": "1 V at 1.64 Å and 2 Ni at 2.12 Å", "O3": "1 P at 1.55 Å and 1 V at 2.37 Å (P–O–V 85°)", "O5": "1 P at 1.53 Å and 2 Ni at 2.03 Å", "O7": "1 P at 1.51 Å and 1 Ni at 1.98 Å (P–O–Ni 128°)"}, "shortest_distances_of_other_pairs_Å": {"Ni–Ni": 3.1, "Ni–V": 3.46}, "lowest_mixture_of_other_formulas": [{"formula": "VO(PO4)", "space_group": "P4/n", "share_of_atoms": 0.538, "formation_energy_eV_per_atom": -2.397, "structure_is_from": "the Materials Project"}, {"formula": "Ni2P2O7", "space_group": "P2_1/c", "share_of_atoms": 0.423, "formation_energy_eV_per_atom": -2.1, "structure_is_from": "the Materials Project"}, {"formula": "O2", "share_of_atoms": 0.038}], "energy_above_that_mixture_meV_per_atom": 120}, "notes_on_the_results": {"notes": ["Through its 6 O, Ni shares edges with 2 Ni, and corners with 2 V and 4 P. Through its 6 O, V shares an edge with 1 P, and corners with 2 Ni and 3 P. Through its 4 O, P1 shares an edge with 1 V, and corners with 2 Ni. Through its 4 O, P2 shares corners with 2 Ni and 3 V.", "No other structure of this formula was found to lie lower.", "The magnetic order is undecided, since the lowest states are too close to rank with confidence.", "Occupations of the d shells' natural orbitals, out of 1 for each spin, with U = 2.4 eV on Ni and 1 eV on V: Ni, majority 1.00 × 3, 0.99, 0.98 and minority 1.00 × 2, 0.94, 0.16, 0.11; V, majority 0.39, 0.35, 0.30 × 2, 0.26 and minority 0.37, 0.34, 0.30, 0.26, 0.23.", "The electrons with a U may settle in several states, and this is the lowest that a search found in this cell.", "The band gap is direct, at the zone-boundary point k = (0.5, 0, 0.5). The conduction bands are as low at Γ, to within 0.01 eV. Here k is in the reciprocal axes of the conventional cell."]}, "run_times": {"relaxation_and_ground_state": ["The learned potential PET-OMat, first guess at the structure, which DFT may not use (52 atoms): 21 s on 4 vCPUs (AMD EPYC).", "r²SCAN+U single point, 25 runs: from 16 s (52 atoms, 8 k-points, spin-polarised, light settings) to 5.4 min (104 atoms, 45 k-points, spin-polarised) on 16 vCPUs (Intel Xeon), summing to 38 min.", "r²SCAN+U search for the lowest filling of the orbitals, 2 runs (52 atoms, 4 k-points, spin-polarised, light settings): 2.1 to 4.8 min each on 4 vCPUs (Intel Xeon).", "r²SCAN+U relaxation, 5 runs: from 24 s (52 atoms, 64 k-points, 2 steps) to 7.8 min (104 atoms, 16 k-points, spin-polarised, 9 steps) on 16 vCPUs, summing to 14 min.", "r²SCAN+U single point with band energies, 2 runs (52 atoms, 60 k-points, spin-polarised): 2.8 min (bands at 23 k-points) and 3.1 min (bands at 93 k-points) on 16 vCPUs (Intel Xeon).", "Together these used 16 vCPU-hours."]}}